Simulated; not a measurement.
{"molecule": "TiCp(OMe)3", "what": "How (cyclopentadienyl)trimethoxotitanium ionises, takes up an electron and breaks into ions, in the gas", "formula": "C8H14O3Ti", "ligands": {"Cp": "cyclopentadienyl", "OMe": "methoxo"}, "about": "Each species is calculated as one molecule in vacuum, in its lowest form found. Molecules are chosen to fill series, and some have never been made.", "series": ["The ions of Ti(OMe)3X, in the gas", "The ions of TiCpX3, in the gas", "The ions of TiCp(OMe)ₙ, in the gas", "Ions by the loss of X from Ti(OMe)3X, in the gas", "Ions by the loss of Cp from TiCpX3, in the gas", "Ions by the loss of Cp from TiCp(OMe)ₙ, in the gas", "Ions by the loss of OMe from Ti(OMe)3X, in the gas", "Ions by the loss of X from TiCpX3, in the gas", "Ions by the loss of OMe from TiCp(OMe)ₙ, in the gas"], "method": {"program": "PySCF 2.15.1, with density fitting. Our own code converges most of its orbitals, by direct minimisation, moves the atoms, and does some of its sums in a faster order.", "structures": "Relaxed in ωB97X-D3(BJ) and def2-TZVP (def2-SVP on C and H past 12 atoms), with core potentials beyond Kr, and with diffuse s and p functions for an anion. Differences of its forces gave the harmonic vibrations. Hirshfeld's charges and spins rest on spherical, spin-restricted Hartree–Fock atoms in their ground configurations, with fractional fillings.", "search": "A neutral's shapes, conformers and spins were searched with the learned potential OrbMol-v2, and then with DFT. Each ion was relaxed in its likely spins, first in def2-SVP, from the neutral's structure, from forms that the potential proposed and, with up to 8 atoms, from stretched and bent ones. It's the lowest form that any start reached, even if its bonds changed. Other isomers weren't searched for, and may lie lower.", "energies": "Differences of single points on those structures, with all electrons and scalar relativity (X2C), in x2c-TZVPPall with diffuse s, p and d functions (on H, x2c-TZVPall with a diffuse s). Each electronic state is the lowest found in ωB97X-D3(BJ), and the other methods start from it. Open shells are unrestricted, and so is a singlet where that was found to lower it. The main method is ωB97M-V, whose VV10 term is added after convergence, and B2GP-PLYP is a double hybrid. Each species has the spin that is lowest in ωB97M-V, unless all three other functionals put another lower. PBE0, and r²SCAN more so, tend to spread a hole or an extra electron too widely, which makes such ions too stable. An anion counts only if it holds its electron, in ωB97M-V and at its own structure, since the energy of one that doesn't depends on the basis.", "shared_terms": "Every method's value includes the same spin–orbit shift, from two-component X2C with Boettger's screening, in a split-valence basis, with 30% exact and 70% non-collinear Slater exchange, whose spin part is scaled where a transition metal's spin would otherwise change. In tests that scaling itself lowered a state by up to 0.14 eV (2% of an ionisation energy), and which states had it isn't recorded. The shift can also miss much of a degenerate level's lowering, which matters most in small radicals of heavy metals. Adiabatic values and thresholds are for 0 K, with the same unscaled zero-point energies. Vertical ones have none. An affinity is positive where the anion lies below the neutral.", "neutrals_whose_search_was_refined_in_PBE0-D3(BJ)_in_dft": ["TiCp(OMe)3", "Ti(OMe)3", "Cp", "TiCp(OMe)2", "OCH3"]}, "checks_against_measurements": ["On 24 measured vertical ionisation energies of transition metals' compounds (d⁰ and d¹⁰ halides and oxides, metallocenes and two carbonyls), ωB97M-V is off by a mean of 0.22 eV (2.3%), which passes the limit of 5% that was set beforehand, as do its trends. It had no case like this one, so this counts as unchecked.", "On 23 measured adiabatic ionisation energies of transition metals' compounds (small oxides, carbonyls, Cp compounds and three monofluorides), ωB97M-V is off by a mean of 0.22 eV (2.9%), which passes the limit of 5% that was set beforehand, as do its trends. It had no case like this one, so this counts as unchecked.", "On 36 measured adiabatic electron affinities of transition metals' compounds (mostly oxides and carbonyls, with only two halides), ωB97M-V is off by a mean of 0.20 eV (9.8%), which passes the limit of 12% that was set beforehand, as do its trends. It had no case like this one, so this counts as unchecked.", "On 14 measured vertical detachment energies (two thirds of them of metal halides' closed-shell anions), ωB97M-V is off by a mean of 0.13 eV (2.7%), but that is too few to judge. It gave no value for 1 more. Its mean signed error is -2.0%, and its largest is 0.22 eV. Its differences between related molecules are 17% off, and 5 of the 5 that are clearly not zero have the right sign. The other methods' mean errors are PBE0-D3(BJ) 11.1% on 14, r²SCAN-D4 15.0% on 14, B2GP-PLYP-D3(BJ) 5.4% on 14, CCSD(T) 1.2% on 14.", "On 16 measured thresholds of dissociative ionisation (of halomethanes, three hydrides and three carbonyls), ωB97M-V is off by a mean of 0.25 eV (2.1%), which passes the limit of 3% that was set beforehand, as do its trends. It had no case like this one, so this counts as unchecked.", "Vertical affinities and the other thresholds have no check of their own."], "check_of_the_search": "120 of these molecules, of up to 25 atoms, were drawn at random and calculated again from other starts, with twice the search. Of 63 main-group ones, 59 kept their ionisation energies and adiabatic affinity within 0.05 eV (about 0.5% of an ionisation energy), and in 1 a value changed by over 0.2 eV or only one search found the ion. Of 57 with a transition metal, 54 kept their ionisation energies and adiabatic affinity within 0.05 eV (about 0.5% of an ionisation energy), and in none a value changed by over 0.2 eV or only one search found the ion.", "check_in_a_second_code": "Psi4 1.11 repeated ωB97M-V's single points for 56 small molecules drawn at random, from its own first guess and with no search for the electronic state. Of 99 adiabatic ionisation energies and affinities, 88 agree within 0.02 eV (about 0.2% of an ionisation energy, or 1% of an affinity), and 9 differ by over 0.1 eV. In 8 of those Psi4's total energies are the higher, as they would be if it stopped in a higher state. The median difference is 0.3 meV. ", "doubts": ["For 53 smaller compounds of Ti(IV), ωB97M-V's adiabatic affinities were a median 0.24 eV (14%) above CCSD(T)'s, its covalent bond energies 0.31 eV (8%) below, and its thresholds of attachment 0.37 eV (15%) below. The double hybrid's medians were within about 0.1 eV.", "Some of these results are doubtful; see the notes after them."], "ionisation": {"vertical_ionisation_energy": {"eV": {"ωB97M-V": 8.69, "PBE0-D3(BJ)": 8.37, "r²SCAN-D4": 8.13, "B2GP-PLYP-D3(BJ)": 8.55}, "agreement": "They agree on its sign, and span 0.56 eV (6% of ωB97M-V's).", "of_which_eV": {"spin–orbit": 0.0}}, "adiabatic_ionisation_energy": {"eV": {"ωB97M-V": 7.95, "PBE0-D3(BJ)": 7.84, "r²SCAN-D4": 7.72, "B2GP-PLYP-D3(BJ)": 7.88}, "agreement": "They agree on its sign, and span 0.23 eV (3% of ωB97M-V's).", "of_which_eV": {"zero-point": -0.08, "spin–orbit": 0.0}}, "the_ion's_relaxation_from_the_neutral's_structure_in_ωB97M-V_eV": -0.66, "the_orbital_that_is_emptied_in_ωB97M-V": {"percent_on": {"C 2p": 57, "O 2p": 34, "H 1s": 4}, "rms_radius_Å": 2.2, "without_that_electron_it_is_a": "doublet"}}, "attachment": {"adiabatic_electron_affinity": {"eV": {"ωB97M-V": 0.7, "PBE0-D3(BJ)": 0.49, "r²SCAN-D4": 0.27, "B2GP-PLYP-D3(BJ)": 0.29}, "agreement": "They agree on its sign, and span 0.43 eV (61% of ωB97M-V's).", "of_which_eV": {"zero-point": 0.13, "spin–orbit": 0.0}}, "anion's_vertical_detachment_energy": {"eV": {"ωB97M-V": 1.36, "PBE0-D3(BJ)": 1.14, "r²SCAN-D4": 0.8, "B2GP-PLYP-D3(BJ)": 0.91}, "agreement": "They agree on its sign, and span 0.56 eV (41% of ωB97M-V's).", "of_which_eV": {"spin–orbit": 0.0}}, "the_extra_electron's_orbital_in_the_relaxed_anion_in_ωB97M-V": {"percent_on": {"Ti 3d": 80, "C 2p": 6, "O 2p": 6, "beyond the free atoms' filled and partly filled shells": 5}, "rms_radius_Å": 1.3, "without_that_electron_it_is_a": "singlet"}, "notes": ["At the neutral's structure, TiCp(OMe)3⁻ isn't bound in these calculations, so no vertical affinity is given."]}, "breaking": {"a_threshold_is": "The least energy that an electron has to bring, for two parts at rest in their lowest forms. An ion can appear later than that, since no barrier or rate of breaking is calculated, and attachment happens only at the molecule's resonances, which aren't calculated either. A negative threshold means that the step gives out energy. To break a bond into neutrals or an ion pair, an electron usually has to excite the molecule first, which can take several eV more than the energy given. Only the breaks that are listed were calculated, and another, such as one within a ligand or the loss of H2 or HX, may need less.", "breaks": [{"parts": [{"species": "Ti(OMe)3", "name": "trimethoxotitanium", "spins": {"Ti(OMe)3": "doublet", "Ti(OMe)3⁺": "singlet", "Ti(OMe)3⁻": "singlet"}, "in_ωB97M-V_eV": {"adiabatic ionisation energy": 6.77, "adiabatic electron affinity": 0.06}}, {"species": "Cp", "name": "cyclopentadienyl radical", "spins": {"Cp": "doublet", "Cp⁺": "triplet", "Cp⁻": "singlet"}, "in_ωB97M-V_eV": {"adiabatic ionisation energy": 8.32, "adiabatic electron affinity": 1.78}}], "thresholds": [{"bond dissociation energy at 0 K": "TiCp(OMe)3 → Ti(OMe)3 + Cp", "eV": {"ωB97M-V": 2.83, "PBE0-D3(BJ)": 2.89, "r²SCAN-D4": 3.07, "B2GP-PLYP-D3(BJ)": 3.2}, "agreement": "They agree on its sign, and span 0.37 eV (13% of ωB97M-V's).", "of_which_eV": {"zero-point": -0.23, "spin–orbit": 0.0}}, {"dissociative ionisation": "e⁻ + TiCp(OMe)3 → Ti(OMe)3⁺ + Cp + 2 e⁻", "eV": {"ωB97M-V": 9.6, "PBE0-D3(BJ)": 9.52, "r²SCAN-D4": 9.48, "B2GP-PLYP-D3(BJ)": 9.62}, "agreement": "They agree on its sign, and span 0.14 eV (1% of ωB97M-V's).", "of_which_eV": {"zero-point": -0.18, "spin–orbit": 0.0}, "dissociation_energy_of_TiCp(OMe)3⁺_into_these_in_ωB97M-V_eV": 1.65}, {"dissociative ionisation": "e⁻ + TiCp(OMe)3 → Ti(OMe)3 + Cp⁺ + 2 e⁻", "eV": {"ωB97M-V": 11.15, "PBE0-D3(BJ)": 11.13, "r²SCAN-D4": 11.27, "B2GP-PLYP-D3(BJ)": 11.38}, "agreement": "They agree on its sign, and span 0.25 eV (2% of ωB97M-V's).", "of_which_eV": {"zero-point": -0.16, "spin–orbit": 0.0}, "dissociation_energy_of_TiCp(OMe)3⁺_into_these_in_ωB97M-V_eV": 3.2}, {"dissociative attachment": "e⁻ + TiCp(OMe)3 → Ti(OMe)3⁻ + Cp", "eV": {"ωB97M-V": 2.77, "PBE0-D3(BJ)": 2.98, "r²SCAN-D4": 3.12, "B2GP-PLYP-D3(BJ)": 3.23}, "agreement": "They agree on its sign, and span 0.46 eV (17% of ωB97M-V's).", "of_which_eV": {"zero-point": -0.31, "spin–orbit": 0.0}, "dissociation_energy_of_TiCp(OMe)3⁻_into_these_in_ωB97M-V_eV": 3.47}, {"dissociative attachment": "e⁻ + TiCp(OMe)3 → Ti(OMe)3 + Cp⁻", "eV": {"ωB97M-V": 1.05, "PBE0-D3(BJ)": 1.16, "r²SCAN-D4": 1.39, "B2GP-PLYP-D3(BJ)": 1.36}, "agreement": "They agree on its sign, and span 0.34 eV (32% of ωB97M-V's).", "of_which_eV": {"zero-point": -0.23, "spin–orbit": 0.0}, "dissociation_energy_of_TiCp(OMe)3⁻_into_these_in_ωB97M-V_eV": 1.75}, {"ion pair": "e⁻ + TiCp(OMe)3 → Ti(OMe)3⁺ + Cp⁻ + e⁻", "eV": {"ωB97M-V": 7.82, "PBE0-D3(BJ)": 7.79, "r²SCAN-D4": 7.79, "B2GP-PLYP-D3(BJ)": 7.79}, "agreement": "They agree on its sign, and span 0.03 eV (0% of ωB97M-V's).", "of_which_eV": {"zero-point": -0.18, "spin–orbit": 0.0}}]}, {"parts": [{"species": "TiCp(OMe)2", "name": "(cyclopentadienyl)dimethoxotitanium", "spins": {"TiCp(OMe)2": "doublet", "TiCp(OMe)2⁺": "singlet", "TiCp(OMe)2⁻": "singlet"}, "in_ωB97M-V_eV": {"adiabatic ionisation energy": 6.51, "adiabatic electron affinity": -0.03}}, {"species": "OCH3", "name": "methoxy radical", "spins": {"OCH3": "doublet", "OCH3⁺": "singlet", "OCH3⁻": "singlet"}, "in_ωB97M-V_eV": {"adiabatic ionisation energy, to OCH3⁺ (rearranged)": 7.17, "adiabatic electron affinity": 1.46}, "notes": ["OCH3⁺ has 1 stretched or broken C–H bond (1.89 Å) and 1 new O–H contact at a bonding distance (0.98 Å).", "In the search's def2-SVP, the lowest form with the neutral's bonds is a triplet 3.5 eV higher, which may not be a minimum."]}], "thresholds": [{"bond dissociation energy at 0 K": "TiCp(OMe)3 → TiCp(OMe)2 + OCH3", "eV": {"ωB97M-V": 3.35, "PBE0-D3(BJ)": 3.36, "r²SCAN-D4": 3.63, "B2GP-PLYP-D3(BJ)": 3.75}, "agreement": "They agree on its sign, and span 0.40 eV (12% of ωB97M-V's).", "of_which_eV": {"zero-point": -0.17, "spin–orbit": 0.0}}, {"dissociative ionisation": "e⁻ + TiCp(OMe)3 → TiCp(OMe)2⁺ + OCH3 + 2 e⁻", "eV": {"ωB97M-V": 9.87, "PBE0-D3(BJ)": 9.73, "r²SCAN-D4": 9.84, "B2GP-PLYP-D3(BJ)": 9.88}, "agreement": "They agree on its sign, and span 0.15 eV (2% of ωB97M-V's).", "of_which_eV": {"zero-point": -0.13, "spin–orbit": 0.0}, "dissociation_energy_of_TiCp(OMe)3⁺_into_these_in_ωB97M-V_eV": 1.91}, {"dissociative ionisation": "e⁻ + TiCp(OMe)3 → TiCp(OMe)2 + OCH3⁺ (rearranged) + 2 e⁻", "eV": {"ωB97M-V": 10.53, "PBE0-D3(BJ)": 10.72, "r²SCAN-D4": 11.07, "B2GP-PLYP-D3(BJ)": 10.93}, "agreement": "They agree on its sign, and span 0.54 eV (5% of ωB97M-V's).", "of_which_eV": {"zero-point": -0.06, "spin–orbit": 0.0}, "dissociation_energy_of_TiCp(OMe)3⁺_into_these_in_ωB97M-V_eV": 2.57}, {"dissociative attachment": "e⁻ + TiCp(OMe)3 → TiCp(OMe)2⁻ + OCH3", "eV": {"ωB97M-V": 3.39, "PBE0-D3(BJ)": 3.52, "r²SCAN-D4": 3.73, "B2GP-PLYP-D3(BJ)": 3.91}, "agreement": "They agree on its sign, and span 0.52 eV (15% of ωB97M-V's).", "of_which_eV": {"zero-point": -0.3, "spin–orbit": 0.0}, "dissociation_energy_of_TiCp(OMe)3⁻_into_these_in_ωB97M-V_eV": 4.09}, {"dissociative attachment": "e⁻ + TiCp(OMe)3 → TiCp(OMe)2 + OCH3⁻", "eV": {"ωB97M-V": 1.89, "PBE0-D3(BJ)": 1.98, "r²SCAN-D4": 2.25, "B2GP-PLYP-D3(BJ)": 2.25}, "agreement": "They agree on its sign, and span 0.36 eV (19% of ωB97M-V's).", "of_which_eV": {"zero-point": -0.2, "spin–orbit": 0.0}, "dissociation_energy_of_TiCp(OMe)3⁻_into_these_in_ωB97M-V_eV": 2.59}, {"ion pair": "e⁻ + TiCp(OMe)3 → TiCp(OMe)2⁺ + OCH3⁻ + e⁻", "eV": {"ωB97M-V": 8.4, "PBE0-D3(BJ)": 8.36, "r²SCAN-D4": 8.45, "B2GP-PLYP-D3(BJ)": 8.39}, "agreement": "They agree on its sign, and span 0.09 eV (1% of ωB97M-V's).", "of_which_eV": {"zero-point": -0.16, "spin–orbit": 0.0}}]}], "notes": ["In ωB97M-V the lowest dissociative ionisation here is e⁻ + TiCp(OMe)3 → Ti(OMe)3⁺ + Cp + 2 e⁻, at 9.60 eV. It's the lowest in the other methods too.", "In ωB97M-V the lowest dissociative attachment here is e⁻ + TiCp(OMe)3 → Ti(OMe)3 + Cp⁻, at 1.05 eV. It's the lowest in the other methods too."]}, "structures": [{"species": "TiCp(OMe)3", "spin": "singlet", "in_ωB97X-D3(BJ)": {"parts": [{"part": "Ti", "count": 1, "Hirshfeld_charge_e": 0.52}, {"part": "Cp", "count": 1, "distances_Å": {"Ti–C": [2.361, 2.365, 2.368, 2.388, 2.388]}, "Hirshfeld_charge_e": 0.02}, {"part": "OMe", "count": 2, "distances_Å": {"Ti–O": 1.797}, "Hirshfeld_charge_e": -0.17}, {"part": "OMe", "count": 1, "distances_Å": {"Ti–O": 1.817}, "Hirshfeld_charge_e": -0.19}], "angles_degrees": {"Cp–Ti–O": [114, 115], "O–Ti–O": [101, 104, 106]}, "zero_point_energy_eV": 5.764, "atoms_Å": "Ti 0.000 0.000 0.000; C -1.670 -0.201 1.663; C -1.841 -1.279 0.764; C -2.183 -0.747 -0.501; C -2.262 0.667 -0.374; C -1.945 1.003 0.957; H -1.360 -0.276 2.706; H -1.666 -2.332 0.985; H -2.334 -1.320 -1.416; H -2.482 1.371 -1.177; H -1.879 2.012 1.362; C -0.206 0.714 -2.975; O 0.319 0.384 -1.726; H -0.308 1.809 -3.084; H -1.200 0.255 -3.134; H 0.466 0.351 -3.772; C 0.908 2.145 1.998; O 0.934 1.201 0.971; H 0.242 1.832 2.824; H 0.559 3.126 1.626; H 1.922 2.279 2.412; C 1.415 -2.086 1.480; O 0.956 -1.518 0.286; H 2.136 -2.892 1.258; H 1.921 -1.331 2.112; H 0.585 -2.524 2.067"}}, {"species": "TiCp(OMe)3⁺", "spin": "doublet", "⟨S²⟩_in_ωB97M-V": 0.77, "starts_relaxed": {"by the learned potential": 36, "by DFT": 3}, "in_ωB97X-D3(BJ)": {"parts": [{"part": "Ti", "count": 1, "Hirshfeld_charge_e": 0.62, "Hirshfeld_spin": -0.01}, {"part": "Cp", "count": 1, "distances_Å": {"Ti–C": [2.399, 2.607, 2.612, 2.869, 2.871]}, "Hirshfeld_charge_e": 0.52, "Hirshfeld_spin": 0.89}, {"part": "OMe", "count": 1, "distances_Å": {"Ti–O": 1.741}, "Hirshfeld_charge_e": -0.04, "Hirshfeld_spin": 0.0}, {"part": "OMe", "count": 2, "distances_Å": {"Ti–O": 1.758}, "Hirshfeld_charge_e": -0.05, "Hirshfeld_spin": 0.07}], "angles_degrees": {"Cp–Ti–O": [101, 102, 126], "O–Ti–O": [107, 108, 113]}, "zero_point_energy_eV": 5.686, "atoms_Å": "Ti 0.000 0.000 0.000; C -0.059 2.390 1.040; C -1.310 1.725 1.029; C -1.825 1.846 -0.291; C -0.821 2.512 -1.123; C 0.241 2.841 -0.325; H 0.572 2.555 1.915; H -1.845 1.342 1.898; H -2.807 1.509 -0.629; H -0.921 2.696 -2.193; H 1.164 3.335 -0.627; C -1.013 -2.506 1.402; O -0.412 -1.247 1.143; H -0.249 -3.198 1.785; H -1.800 -2.379 2.161; H -1.452 -2.912 0.477; C 2.931 -0.299 0.661; O 1.741 0.227 0.093; H 3.516 0.526 1.095; H 3.525 -0.784 -0.129; H 2.687 -1.032 1.446; C -0.334 -0.849 -2.946; O -0.537 -0.530 -1.581; H -0.745 -1.849 -3.151; H 0.741 -0.835 -3.183; H -0.855 -0.109 -3.573"}}, {"species": "TiCp(OMe)3⁻", "spin": "doublet", "⟨S²⟩_in_ωB97M-V": 0.75, "starts_relaxed": {"by the learned potential": 36, "by DFT": 3}, "in_ωB97X-D3(BJ)": {"parts": [{"part": "Ti", "count": 1, "Hirshfeld_charge_e": 0.42, "Hirshfeld_spin": 0.87}, {"part": "Cp", "count": 1, "distances_Å": {"Ti–C": [2.405, 2.457, 2.457, 2.569, 2.572]}, "Hirshfeld_charge_e": -0.34, "Hirshfeld_spin": 0.06}, {"part": "OMe", "count": 2, "distances_Å": {"Ti–O": 1.915}, "Hirshfeld_charge_e": -0.36, "Hirshfeld_spin": 0.02}, {"part": "OMe", "count": 1, "distances_Å": {"Ti–O": 1.929}, "Hirshfeld_charge_e": -0.37, "Hirshfeld_spin": 0.03}], "angles_degrees": {"Cp–Ti–O": [111, 114, 122], "O–Ti–O": [98, 99, 111]}, "zero_point_energy_eV": 5.63, "atoms_Å": "Ti 0.000 0.000 0.000; C -2.315 1.103 -0.198; C -2.324 0.079 0.794; C -2.100 -1.164 0.152; C -1.922 -0.906 -1.234; C -2.068 0.491 -1.444; H -2.415 2.173 -0.012; H -2.454 0.231 1.866; H -2.015 -2.136 0.638; H -1.684 -1.650 -1.996; H -1.924 1.008 -2.394; C 1.270 -0.358 -2.623; O 0.973 0.495 -1.573; H 2.152 0.003 -3.197; H 0.429 -0.440 -3.350; H 1.501 -1.393 -2.286; C 0.542 0.684 2.813; O 0.477 1.096 1.491; H 1.324 1.245 3.371; H 0.778 -0.398 2.917; H -0.418 0.857 3.353; C 2.389 -1.530 0.625; O 1.009 -1.580 0.456; H 2.909 -1.102 -0.260; H 2.687 -0.905 1.495; H 2.809 -2.546 0.795"}}], "notes_on_the_results": {"doubts": ["The methods disagree on the spin of TiCp(OMe)2⁻: the triplet is lower in PBE0-D3(BJ) and r²SCAN-D4, by up to 0.11 eV. The relaxed TiCp(OMe)2⁻ is taken as the singlet in every method."]}, "run_times": ["ωB97X-D3(BJ) relaxations of a neutral species, with its vibrations, and its single points in four functionals and with spin–orbit coupling, and its ions at that structure, its Hartree–Fock orbitals and its dipole in small fields, in PySCF (26 atoms): 2,235 s on 16 vCPUs (AMD EPYC).", "search over the ions' shapes, conformers and spins, with the learned potential OrbMol-v2, 5 runs (5 to 26 atoms): 28 to 288 s each on 4 vCPUs (AMD EPYC).", "ωB97X-D3(BJ) relaxations of a cation, with its vibrations, and its single points in four functionals and with spin–orbit coupling, in PySCF (26 atoms): 5,381 s on 16 vCPUs (AMD EPYC).", "ωB97X-D3(BJ) relaxations of an anion, with its vibrations, and its single points in four functionals and with spin–orbit coupling, in PySCF (26 atoms): 3,246 s on 16 vCPUs (AMD EPYC).", "ωB97X-D3(BJ) relaxations of a neutral species, with its vibrations, and its single points in four functionals and with spin–orbit coupling, and its ions at that structure, its Hartree–Fock orbitals and its dipole in small fields, in PySCF, 2 runs (16 to 21 atoms): 1,446 to 2,524 s each on 8 vCPUs (AMD EPYC).", "ωB97X-D3(BJ) relaxations of a cation, with its vibrations, and its single points in four functionals and with spin–orbit coupling, in PySCF, 2 runs (16 to 21 atoms): 727 to 1,690 s each on 8 vCPUs (AMD EPYC, Intel Xeon).", "ωB97X-D3(BJ) relaxations of an anion, with its vibrations, and its single points in four functionals and with spin–orbit coupling, in PySCF, 2 runs (16 to 21 atoms): 1,359 to 5,482 s each on 8 vCPUs (AMD EPYC).", "ωB97X-D3(BJ) relaxations of a neutral species, with its vibrations, and its single points in four functionals and with spin–orbit coupling, and its ions at that structure, its Hartree–Fock orbitals and its dipole in small fields, in PySCF, 2 runs (5 to 10 atoms): 64 to 519 s each on 4 vCPUs (AMD EPYC).", "ωB97X-D3(BJ) relaxations of a cation, with its vibrations, and its single points in four functionals and with spin–orbit coupling, in PySCF, 2 runs (5 to 10 atoms): 71 to 537 s each on 4 vCPUs (AMD EPYC).", "ωB97X-D3(BJ) relaxations of an anion, with its vibrations, and its single points in four functionals and with spin–orbit coupling, in PySCF, 2 runs (5 to 10 atoms): 70 to 441 s each on 4 vCPUs (AMD EPYC)."]}